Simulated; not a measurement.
{"formula": "Y2.167Sc3.833WO12", "space_group": "R-3", "property": "random alloy", "of": {"alloy": "(Y1-xScx)6WO12", "x": 0.639}, "method": {"name": "r²SCAN on a special quasirandom cell of 114 atoms, at 0 K and without the entropy of mixing; the gap is HSE06's without spin–orbit coupling, self-consistent on one k-point, plus what a dense mesh adds in the end members, and with degenerate band edges averaged", "program": "The DFT code, and icet 4.0 for the arrangement", "known_error": "In our tests on 35 oxides of early transition metals to which it gave over 4 eV, HSE06's gap was always wider than the measured one, mostly an edge of absorption, by 1.0 eV on average; in 15 alloys, mostly of tetrahedral semiconductors, its bowing was 0.2 eV off on average."}, "notes": ["A point with no name holds a band edge of an end member, and in the alloy may lie on a valley's slope.", "The distances are means over each shared site's 6 nearest atoms.", "The formation energy is relative to hcp Sc (ferromagnetic in r²SCAN, unlike the real metal; the moments lower that metal by about 40 meV per Sc atom), hcp Y (ferromagnetic in r²SCAN, unlike the real metal; the moments lower that metal by about 40 meV per Y atom), bcc W and O₂ molecules.", "Coordinates of k are in the reciprocal axes of the conventional cell."], "values": {"band_gap_eV": 4.72, "band_gap_with_spin_orbit_eV": 4.63, "gap_type": "indirect", "valence_top_at": "Γ", "conduction_bottom_at": "near k = (0.02, 0.92, 0.04)", "least_direct_gap_eV": 4.86, "gaps_to_the_conduction_edge_at_other_points_eV": {"near k = (0.33, 0.5, 0.05)": 4.79, "near k = (0.53, 0.27, 0.07)": 4.79, "zone-boundary point k = (0, 1, 0.5)": 4.83, "near k = (0.47, −0.4, 0.17)": 4.9}, "bowing_at_this_x_eV": -0.18, "end_members_gaps_in_this_structure_eV": {"Y6WO12": 4.56, "Sc6WO12": 4.68}, "mixing_energy_meV_per_atom": 14.0, "interaction_parameter_eV_per_shared_site": 0.193, "formation_energy_eV_per_atom": -3.57, "density_g_per_cm3": 5.33, "volume_Å3_per_atom": 12.14, "volume_above_vegards_law_percent": 0.5, "mean_nearest_neighbour_distances_Å": {"Y–O": 2.27, "Sc–O": 2.15}}, "structure": {"cell": {"a": 9.448, "c": 8.95}, "sites": [[{"Y": 0.361, "Sc": 0.639}, "18f", 0.0353, 0.2501, 0.6409], ["W", "3a", 0, 0, 0], ["O", "18f", 0.0265, 0.2192, 0.3968], ["O", "18f", 0.0267, 0.1822, 0.8827]], "relaxed_in": "r²SCAN", "starting_structure": "one between the relaxed Y6WO12 and Sc6WO12, both begun in the structure of Y6WO12, which is a measured one from the Crystallography Open Database"}, "ground_state": {"method": "r²SCAN", "program": "dft", "energy_above_hull_meV_per_atom": 34}, "notes_on_the_results": {"notes": ["The gap with spin–orbit coupling is HSE06's, less the 0.09 eV that the coupling takes from r²SCAN's gap in this cell.", "The bowing is of the gap from Γ to near k = (0.02, 0.92, 0.04), which is 4.68 eV in Y6WO12 and 4.68 in Sc6WO12.", "Among measured and predicted phases the hull is of Sc2O3 (Ia-3), Y2WO6 (P2/c) and Y6WO12 (R-3), and lies 20 meV per atom below the end members in this structure, from which the mixing energy is taken.", "The structure is the supercell's average, in Y6WO12's symmetry, and the atoms lie up to 0.26 Å from its sites. A learned potential took the relaxation's first steps, and DFT finished it."]}, "run_times": {"this_property": ["r²SCAN single point (19 atoms, 54 k-points, spin-polarised): 3 s on one H100 GPU.", "r²SCAN single point, 2 runs (19 atoms): 7 s (3×3×3 k-mesh) and 14 s (160 k-points) on 4 vCPUs.", "r²SCAN relaxation (19 atoms, 54 k-points, 5 steps): 10 s on 16 vCPUs (AMD EPYC).", "r²SCAN single point with band energies, 2 runs (19 atoms, 54 k-points): 7 s (bands at 63 k-points) and 8 s (bands at 53 k-points) on 16 vCPUs (AMD EPYC).", "r²SCAN single point with band energies (19 atoms, 54 k-points, bands at 15 k-points): 10 s on 4 vCPUs (AMD EPYC).", "r²SCAN+SOC single point with band energies (19 atoms, 3×3×3 k-mesh, bands at 12 k-points): 10 s on 16 vCPUs (AMD EPYC).", "The learned potential PET-MAD, first guess at the structure, which DFT may not use (19 atoms): 11 s on 4 vCPUs (Intel Xeon).", "r²SCAN single point, 4 runs (19 atoms): from 11 s (48 k-points) to 16 s (54 k-points, spin-polarised) on 4 vCPUs (AMD EPYC), summing to 55 s.", "r²SCAN relaxation, 2 runs: 8 s (19 atoms, 54 k-points, 5 steps) and 90 s (114 atoms, 2×2×2 k-mesh, 6 steps) on 16 vCPUs (AMD EPYC).", "r²SCAN single point with band energies, 3 runs: from 8 s (19 atoms, 54 k-points, bands at 49 k-points) to 72 s (114 atoms, 1 k-point, bands at 14 k-points) on 16 vCPUs (AMD EPYC), summing to 90 s.", "r²SCAN single point with band energies, 4 runs (19 atoms): from 6 s (6 k-points, bands at 6 k-points) to 9 s (54 k-points, bands at 15 k-points) on 4 vCPUs (AMD EPYC), summing to 31 s.", "The learned potential PET-MAD, relaxations of the shaken end members, with the choice of their supercell (114 atoms): 44 s on 4 vCPUs (Intel Xeon).", "HSE06 single point with band energies, 4 runs (19 atoms, bands at 6 k-points): from 20 s to 34 s (both of those: 6 k-points) on 16 vCPUs (AMD EPYC), summing to 1.7 min.", "icet and the learned potential PET-MAD, search for a special quasirandom structure, and its relaxation to start DFT from (114 atoms): 49 s on 4 vCPUs (Intel Xeon).", "r²SCAN+SOC single point with band energies, 2 runs: 8 s (19 atoms, 6 k-points, bands at 6 k-points) and 88 s (114 atoms, 1 k-point, bands at 2 k-points) on 16 vCPUs (AMD EPYC).", "r²SCAN+SOC single point with band energies (19 atoms, 6 k-points, bands at 6 k-points): 17 s on 4 vCPUs (AMD EPYC).", "HSE06 single point with unfolded bands (114 atoms, 1 k-point, bands at 6 k-points): 39 min on 16 vCPUs (AMD EPYC).", "Together these used 13 vCPU-hours and 3 s of an H100.", "Of these, the runs added for a random alloy's supercell (methods run: r²SCAN, a learned potential, HSE06, r²SCAN+SOC) used 13 vCPU-hours and 3 s of an H100.", "A calculation may also rest on runs that weren't added for it.", "Its runs, timed or not, include those on its pure end members."]}}